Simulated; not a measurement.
{"formula": "Zr4Fe2Ga5", "space_group": "P2/m", "property": "magnetocrystalline anisotropy and orbital moments", "method": {"name": "r²SCAN with spin–orbit coupling, in the projected form, by second variation, summed by tetrahedra", "program": "dft", "known_error": "On 20 ferromagnetic metals in our tests, given their measured structures and orders, it had the measured easy direction for 16 and the anisotropy constant within a factor of two for 10, but another order can reverse its sign. r²SCAN has no unique form for spins that can tilt. On 60 random magnets with small cells, in the DFT code but with smearing, older PAW data and coarser k-meshes, the spin–orbit part in its multicollinear form, which we trust less, differed from the projected form's by a median of 21%, and had the other sign for 6. In the projected form, second variation came within 10% of self-consistent runs for 56 of the 58 of those that had both."}, "notes": ["These values belong to the calculated collinear order, which may well not be the real one, and another order would have others.", "The anisotropy is for 0 K, and includes the dipolar energy. We haven't tested the orbital moments against measurements.", "An element's sites are numbered as they come in the structure.", "The remaining notes are on the crystal's structure and ground state.", "r²SCAN puts the magnetic metals Cr, Fe and Co too low in energy beside many of their compounds, so one that has been made can seem unstable, most of all where that element is among its competing phases.", "r²SCAN can give a metal moments that are too large, or that the real one lacks, and can choose the wrong order."], "caution": "The crystal's structure or ground state is in some doubt; see the notes after the results.", "values": {"anisotropy_constant_MJ_per_m3": 0.21, "anisotropy_energy_meV_per_magnetic_atom": 0.13, "easy_axis": "b", "hard_axis": "[−0.23 0 1]", "direction_is_clear_of_the_k_point_error": true, "spin_magnetisation_T": 0.17, "orbital_moments_μB": {"spins along b": {"Zr1": -0.006, "Zr2": -0.011, "Fe": 0.049}, "spins along [1 0 0.21]": {"Zr1": -0.006, "Zr2": -0.008, "Fe": 0.046}}}, "structure": {"cell": {"a": 6.879, "b": 3.263, "c": 8.652, "beta": 95.02}, "sites": [["Zr", "2m", 0.2496, 0, 0.5568], ["Zr", "2m", 0.3299, 0, 0.1313], ["Fe", "2n", 0.4354, 0.5, 0.3727], ["Ga", "1b", 0, 0.5, 0], ["Ga", "2n", 0.057, 0.5, 0.3057], ["Ga", "2n", 0.3206, 0.5, 0.8434]], "relaxed_in": "r²SCAN", "starting_structure": "a calculated one from the Open Quantum Materials Database"}, "ground_state": {"method": "r²SCAN", "program": "dft", "energy_above_hull_meV_per_atom": 175, "magnetic_order": "ferromagnetic", "kind_of_order_is_decided_in_this_method": false}, "notes_on_the_results": {"notes": ["Spin–orbit coupling is added to the collinear state by second variation. In r²SCAN the spin moments within atomic spheres are Zr1 −0.18, Zr2 −0.15, Fe 2.04 μB.", "The easiest direction is b. Spins along [1 0 0.21] cost 0.126 meV per magnetic atom more, and along [−0.23 0 1], the hardest, 0.191. The barrier between the first two is K = 0.209 MJ/m³, to within about 0.008 from the k-points and how they are summed.", "In meV per magnetic atom, the energy along [1 0 0.21] less that along b is made of +0.116 from spin–orbit coupling in second variation with smearing, −0.002 from removing the smearing and +0.012 from the dipolar fields between the atoms (without a sample's shape). Half the change in each element's spin–orbit energy is Zr +0.022, Fe +0.089, Ga +0.007. That splits what two elements cause together equally between them, and would add up to the first part if second order were exact.", "Orbital moments are means over a site's atoms, projected on orthogonalised (Löwdin) atomic orbitals, in second variation, and positive where parallel to the atom's spin.", "The anisotropy field 2|K|/M would be 3.02 T and the hardness 2.95, but no field, magnetic hardness or energy product is given as a value where μ₀M is under 0.2 T.", "The dipolar part is summed over the spin density of the run without spin–orbit coupling. It leaves out each atom's field on itself, taking an atom to be all the points that lie nearest to it. With touching spheres as the atoms, it would be +0.011 meV per magnetic atom, in place of +0.012.", "In its projected form, r²SCAN sees the spin density only along the direction that is being tested, so a tilt of the spins away from that direction has no exchange field.", "The finest k-mesh has 1,728 points. The directions' energies are summed on it by tetrahedra, which have no smearing but converge more slowly with the k-mesh. The density, the spin and orbital moments and the elements' shares have a Gaussian smearing of 0.1 eV. The PAW data and the cutoff, of 561 eV, are the defaults of the DFT code.", "The remaining notes are on the crystal's structure and ground state.", "The magnetic order is undecided, since the lowest states are too close to rank with confidence."]}, "run_times": {"this_property": ["r²SCAN single point (11 atoms, 216 k-points, spin-polarised): 27 s on 8 vCPUs (Intel Xeon).", "NumPy and SciPy, dipolar sum over the spin density: 4 s on 8 vCPUs (Intel Xeon).", "r²SCAN single point with force-theorem magnetic anisotropy, continued from the converged state (11 atoms, 216 k-points, 1,728-point k-mesh for the non-self-consistent bands, spin-polarised): 4.3 min on 8 vCPUs (Intel Xeon).", "Together these used 39 vCPU-minutes."]}}